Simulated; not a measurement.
{"formula": "K2ZnBr3Cl", "space_group": "P2_1/m", "property": "relaxed structure and formation energy", "method": {"name": "r²SCAN+rVV10", "program": "dft"}, "notes": ["A learned potential took the relaxation's first steps, and DFT finished it. No distortion of lower symmetry was looked for, except any that an order of spins or orbitals brings, so the crystal may be unstable against one.", "The hull is built from a list of measured and predicted phases of these elements, in the same method. Most of those were relaxed by a learned potential and then loosely by DFT, which in a few left the potential's cell as it was.", "A label such as K1 counts that element's sites, in the structure's order.", "The formation energy is relative to bcc K, hcp Zn, solid Br₂ and Cl₂ molecules.", "Our list of phases has no other structure of this formula, so none was compared.", "The gap of a halide in r²SCAN+rVV10 is typically 25 to 35% too narrow, by our tests."], "structure": {"cell": {"a": 6.823, "b": 7.349, "c": 9.102, "beta": 109.18}, "sites": [["K", "2e", 0.194, 0.25, 0.0406], ["K", "2e", 0.3055, 0.25, 0.5786], ["Zn", "2e", 0.7866, 0.25, 0.2192], ["Br", "2e", 0.6196, 0.25, 0.9395], ["Br", "4f", -0.0155, 0.4926, 0.7193], ["Cl", "2e", 0.561, 0.25, 0.3513]], "relaxed_in": "r²SCAN+rVV10", "before_relaxation": {"source": "a calculated one, made by putting other elements into a structure from the Materials Project or the Crystallography Open Database and relaxing it with the learned potential PET-OMat", "space_group": "P2_1/m", "cell": {"a": 7.246, "b": 7.664, "c": 9.16, "beta": 107.4}, "sites": [["K", "2e", 0.2058, 0.25, 0.0474], ["K", "2e", 0.283, 0.25, 0.5663], ["Zn", "2e", 0.7678, 0.25, 0.207], ["Br", "2e", 0.6044, 0.25, 0.9326], ["Br", "4f", 0.0119, 0.5007, 0.7335], ["Cl", "2e", 0.558, 0.25, 0.3498]]}}, "values": {"formation_energy_eV_per_atom": -1.686, "energy_above_hull_meV_per_atom": 5, "cohesive_energy_eV_per_atom": 3.01, "band_gap_eV": 4.37, "gap_is_direct": false, "least_direct_gap_eV": 4.39, "density_g_per_cm3": 3.23, "volume_Å3_per_atom": 30.79, "magnetic_order": "none", "dimensions_of_bonding": 3, "is_polar": false, "nearest_neighbours_Å": {"Zn–Cl": 2.24, "Zn–Br": 2.4, "K–Cl": 3.1}, "neighbours": {"K1": "1 Cl at 3.10 Å, 8 Br at 3.32 to 3.87 Å and 2 Zn at 3.65 and 3.83 Å", "K2": "3 Cl (1 at 3.11 and 2 at 3.79 Å) and 5 Br (1 at 3.28, 2 at 3.36 and 2 at 3.39 Å)", "Zn": "1 Cl at 2.24 Å and 3 Br (2 at 2.40 and 1 at 2.42 Å) [ZnClBr₃ tetrahedron, angles 104 to 113°]", "Br1": "1 Zn at 2.42 Å and 5 K (2 at 3.28 to 3.32 and 3 at 3.72 to 3.87 Å)", "Br2": "1 Zn at 2.40 Å and 4 K at 3.32 to 3.40 Å", "Cl": "1 Zn at 2.24 Å and 4 K (1 at 3.10, 1 at 3.11 and 2 at 3.79 Å)"}, "lowest_mixture_of_other_formulas": [{"formula": "K2ZnBr4", "space_group": "P2_1", "share_of_atoms": 0.75, "formation_energy_eV_per_atom": -1.598, "structure_is_from": "the Materials Project"}, {"formula": "K2ZnCl4", "space_group": "Pna2_1", "share_of_atoms": 0.25, "formation_energy_eV_per_atom": -1.967}], "energy_above_that_mixture_meV_per_atom": 5}, "notes_on_the_results": {"notes": ["No moments survive from a start with parallel spins.", "The band gap is indirect, from the zone-boundary point k = (0, 0, 0.5) to Γ. The least direct gap lies at Γ. Here k is in the reciprocal axes of the conventional cell."], "on_the_method": {"known_error": "On compounds with a large volume per atom in our tests, it missed measured formation enthalpies by 0.06 eV per atom and volumes by 1.7% on average. Its competing phases and elements may have used any of our builds. Put on one zero, their energies agreed within 0.13 meV per atom in nine of ten, but about one magnetic run in fifty ended in another state."}}, "run_times": {"relaxation_and_ground_state": ["The learned potential PET-MAD, first guess at the structure, which DFT may not use (14 atoms): 18 s on 4 vCPUs (Intel Xeon).", "r²SCAN+rVV10 single point, 2 runs (14 atoms): 20 s (24 k-points, spin-polarised) and 28 s (100 k-points) on 4 vCPUs (Intel Xeon).", "r²SCAN+rVV10 relaxation (14 atoms, 24 k-points, 6 steps): 22 s on 4 vCPUs (Intel Xeon 6975P-C).", "r²SCAN+rVV10 single point with band energies, 2 runs (14 atoms, 24 k-points): 9 s (bands at 10 k-points) and 36 s (bands at 76 k-points) on 4 vCPUs (Intel Xeon).", "Together these used 8.9 vCPU-minutes."]}}